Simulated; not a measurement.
{"formula": "Li2AlCrO4", "space_group": "P2/m", "property": "relaxed structure and formation energy", "method": {"name": "r²SCAN+U (U = 1 eV on Cr)", "program": "dft", "known_error": "On oxides and halides with a U in our tests, it missed measured formation enthalpies by 0.03 eV per atom and volumes by 1% on average. Its competing phases and elements may have used any of our builds. Put on one zero, their energies agreed within 0.13 meV per atom in nine of ten, but about one magnetic run in fifty ended in another state."}, "notes": ["A learned potential took the relaxation's first steps, and DFT finished it. No distortion of lower symmetry was looked for, except any that an order of spins or orbitals brings, so the crystal may be unstable against one.", "The hull is built from a list of measured and predicted phases of these elements, in the same method. Most of those were relaxed by a learned potential and then loosely by DFT, which in a few left the potential's cell as it was.", "The energies of the metals with a U, and of O₂, F₂ and Cl₂, each have a shift that is fitted to measured formation enthalpies.", "A label such as Li1 counts that element's sites, in the structure's order.", "The formation energy is relative to bcc Li, fcc Al, Cr's fitted energy and O₂'s fitted energy.", "Our list of phases has no other structure of this formula, so none was compared.", "Its gap is called direct or indirect in the zone of the magnetic cell, which is twice as large as the crystal's primitive cell and folds its bands.", "In our tests on oxides, the gap in r²SCAN with a U missed measured ones by 0.5 eV on average, and was about as often too wide as too narrow.", "r²SCAN+U can choose the wrong magnetic order, or give one to a crystal that really has none."], "structure": {"cell": {"a": 4.971, "b": 2.838, "c": 5.034, "beta": 109.23}, "sites": [["Li", "1a", 0, 0, 0], ["Li", "1e", 0.5, 0.5, 0], ["Al", "1f", 0, 0.5, 0.5], ["Cr", "1g", 0.5, 0, 0.5], ["O", "2m", 0.2311, 0, 0.718], ["O", "2n", 0.2462, 0.5, 0.277]], "relaxed_in": "r²SCAN+U (U = 1 eV on Cr)", "before_relaxation": {"source": "a calculated one from the Alexandria database", "space_group": "P2/m", "cell": {"a": 5.032, "b": 2.898, "c": 5.105, "beta": 109.16}, "sites": [["Li", "1a", 0, 0, 0], ["Li", "1e", 0.5, 0.5, 0], ["Al", "1f", 0, 0.5, 0.5], ["Cr", "1g", 0.5, 0, 0.5], ["O", "2m", 0.2294, 0, 0.7179], ["O", "2n", 0.2468, 0.5, 0.2791]]}}, "values": {"formation_energy_eV_per_atom": -2.719, "energy_above_hull_meV_per_atom": 7, "band_gap_eV": 3.81, "gap_is_direct": false, "least_direct_gap_eV": 3.94, "density_g_per_cm3": 3.88, "volume_Å3_per_atom": 8.38, "magnetic_order": "antiferromagnetic", "kind_of_order_is_decided_in_this_method": true, "net_moment_μB_per_formula_unit": 0.0, "dimensions_of_bonding": 3, "is_polar": false, "nearest_neighbours_Å": {"Al–O": 1.91, "Cr–O": 1.98, "Li–O": 2.08}, "neighbours": {"Li1": "6 O (4 at 2.08 and 2 at 2.10 Å) [LiO₆ octahedron, angles 83 to 97°]", "Li2": "6 O (4 at 2.14 and 2 at 2.17 Å) [LiO₆ octahedron, angles 83 to 97°]", "Al": "6 O (2 at 1.91 and 4 at 1.93 Å) [AlO₆ octahedron, angles 85 to 95°]", "Cr": "6 O (4 at 1.98 and 2 at 1.99 Å) [CrO₆ octahedron, angles 84 to 96°]", "O1": "2 Al at 1.93 Å, 1 Cr at 1.99 Å and 3 Li (1 at 2.10 and 2 at 2.14 Å)", "O2": "1 Al at 1.91 Å, 2 Cr at 1.98 Å and 3 Li (2 at 2.08 and 1 at 2.17 Å)"}, "shortest_distances_of_other_pairs_Å": {"Li–Li": 2.84, "Al–Al": 2.84, "Cr–Cr": 2.84, "Al–Cr": 2.86, "Li–Al": 2.89, "Li–Cr": 2.89}, "lowest_mixture_of_other_formulas": [{"formula": "LiAlO2", "space_group": "R-3m", "share_of_atoms": 0.5, "formation_energy_eV_per_atom": -3.042, "structure_is_from": "the Materials Project"}, {"formula": "LiCrO2", "space_group": "R-3m", "share_of_atoms": 0.5, "formation_energy_eV_per_atom": -2.41, "structure_is_from": "the Materials Project"}], "energy_above_that_mixture_meV_per_atom": 7}, "notes_on_the_results": {"notes": ["Through its 6 O, Li1 shares edges with 6 Li, 4 Al and 2 Cr, and corners with 6 Cr. Through its 6 O, Li2 shares edges with 6 Li, 2 Al and 4 Cr, and corners with 6 Al. Through its 6 O, Al shares edges with 6 Li, 2 Al and 4 Cr, and corners with 6 Li. Through its 6 O, Cr shares edges with 6 Li, 4 Al and 2 Cr, and corners with 6 Li.", "Occupations of the d shells' natural orbitals, out of 1 for each spin, with U = 1 eV on Cr: Cr, majority 0.99 × 2, 0.98, 0.31 × 2 and minority 0.25 × 2, 0.11, 0.09 × 2."]}, "run_times": {"relaxation_and_ground_state": ["The learned potential PET-OMat, first guess at the structure, which DFT may not use (8 atoms): 10 s on 4 vCPUs (Intel Xeon).", "r²SCAN+U single point, 20 runs: from 5 s (8 atoms, 100 k-points, light settings) to 22 s (32 atoms, 24 k-points, spin-polarised, light settings) on 4 vCPUs (Intel Xeon), summing to 3.5 min.", "r²SCAN+U single point (16 atoms, 300 k-points, spin-polarised): 10 s on 16 vCPUs (Intel Xeon).", "r²SCAN+U relaxation (8 atoms, 120 k-points, spin-polarised, 6 steps): 11 s on 4 vCPUs (Intel Xeon).", "r²SCAN+U relaxation (16 atoms, 60 k-points, spin-polarised, 6 steps): 12 s on 16 vCPUs (Intel Xeon).", "r²SCAN+U single point with band energies, 2 runs (16 atoms, 300 k-points, spin-polarised): 7 s (bands at 44 k-points) and 9 s (bands at 162 k-points) on 16 vCPUs (AMD EPYC).", "Together these used 26 vCPU-minutes."]}}